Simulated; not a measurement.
{"formula": "ScPd7Si2", "space_group": "I4/mmm", "property": "relaxed structure and formation energy", "method": {"name": "r²SCAN", "program": "dft", "known_error": "On alloys and other crystals with few anions or none in our tests, it missed measured formation enthalpies by 0.05 eV per atom and volumes by 1.5% on average. Its competing phases and elements may have used any of our builds. Put on one zero, their energies agreed within 0.13 meV per atom in nine of ten, but about one magnetic run in fifty ended in another state."}, "notes": ["A learned potential took the relaxation's first steps, and DFT finished it. No distortion of lower symmetry was looked for, except any that an order of spins or orbitals brings, so the crystal may be unstable against one.", "The hull is built from a list of measured and predicted phases of these elements, in the same method. Most of those were relaxed by a learned potential and then loosely by DFT, which in a few left the potential's cell as it was.", "In our tests the cohesive energies of 22 transition metals missed by 0.4 eV per atom on average, and a compound carries its elements' errors in proportion.", "The states at the Fermi level are averaged over about 0.1 eV.", "A label such as Pd1 counts that element's sites, in the structure's order.", "The formation energy is relative to hcp Sc (ferromagnetic in r²SCAN, unlike the real metal; the moments lower that metal by about 40 meV per Sc atom), fcc Pd (ferromagnetic in r²SCAN, unlike the real metal; the moments lower that metal by about 10 meV per Pd atom) and diamond Si.", "Our list of phases has no other structure of this formula, so none was compared."], "structure": {"cell": {"a": 3.964, "c": 19.653}, "sites": [["Sc", "2a", 0, 0, 0], ["Pd", "2b", 0, 0, 0.5], ["Pd", "4d", 0, 0.5, 0.25], ["Pd", "8g", 0, 0.5, 0.1041], ["Si", "4e", 0, 0, 0.3262]], "relaxed_in": "r²SCAN", "before_relaxation": {"source": "a calculated one from the Alexandria database", "space_group": "I4/mmm", "cell": {"a": 4.001, "c": 19.813}, "sites": [["Sc", "2a", 0, 0, 0], ["Pd", "2b", 0, 0, 0.5], ["Pd", "4d", 0, 0.5, 0.25], ["Pd", "8g", 0, 0.5, 0.1041], ["Si", "4e", 0, 0, 0.326]]}}, "values": {"formation_energy_eV_per_atom": -0.774, "energy_above_hull_meV_per_atom": 22, "cohesive_energy_eV_per_atom": 4.98, "band_gap_eV": 0.0, "states_at_fermi_level_per_eV_per_atom": 0.27, "unenhanced_sommerfeld_coefficient_mJ_per_K2_per_mol_of_atoms": 0.65, "density_g_per_cm3": 9.1, "volume_Å3_per_atom": 15.44, "magnetic_order": "none", "dimensions_of_bonding": 3, "is_polar": false, "nearest_neighbours_Å": {"Pd–Si": 2.41, "Sc–Pd": 2.8}, "neighbours": {"Sc": "12 Pd (4 at 2.80 and 8 at 2.85 Å) [cuboctahedron]", "Pd1": "4 Sc at 2.80 Å and 8 Pd at 2.85 Å [cuboctahedron]", "Pd2": "4 Si at 2.48 Å and 6 Pd (4 at 2.80 and 2 at 2.87 Å)", "Pd3": "2 Si at 2.41 Å (111° apart), 7 Pd (4 at 2.80, 2 at 2.85 and 1 at 2.87 Å) and 2 Sc at 2.85 Å", "Si": "8 Pd (4 at 2.41 and 4 at 2.48 Å) [cube]"}, "shortest_distances_of_other_pairs_Å": {"Sc–Sc": 3.96, "Si–Si": 3.96}, "lowest_mixture_of_other_formulas": [{"formula": "ScPd5Si", "space_group": "P4/mmm", "share_of_atoms": 0.7, "formation_energy_eV_per_atom": -0.844, "structure_is_from": "Alexandria"}, {"formula": "Pd2Si", "space_group": "P-62m", "share_of_atoms": 0.3, "formation_energy_eV_per_atom": -0.683, "structure_is_from": "the Materials Project"}], "energy_above_that_mixture_meV_per_atom": 22}, "notes_on_the_results": {"notes": ["The relaxed crystal is itself among the listed phases, one from Alexandria.", "No lower state came from starting with parallel spins."]}, "run_times": {"relaxation_and_ground_state": ["The learned potential PET-MAD, first guess at the structure, which DFT may not use (10 atoms): 18 s on 4 vCPUs (AMD EPYC).", "r²SCAN single point, 5 runs (10 atoms): from 9 s (243 k-points, light settings) to 19 s (675 k-points) on 4 vCPUs (AMD EPYC), summing to 64 s.", "r²SCAN relaxation (10 atoms, 256 k-points, 5 steps): 19 s on 4 vCPUs (AMD EPYC).", "r²SCAN relaxation (10 atoms, 675 k-points, 4 steps): 8 s on 16 vCPUs (AMD EPYC).", "r²SCAN single point with band energies (10 atoms, 288 k-points, bands at 157 k-points): 11 s on 16 vCPUs (AMD EPYC).", "Together these used 12 vCPU-minutes."]}}